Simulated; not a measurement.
{"formula": "Cd4Be3Si3O12Te", "space_group": "P-43n", "property": "lattice thermal conductivity", "of": {"temperature_K": 300}, "method": {"name": "the phonons' Boltzmann equation with three-phonon, four-phonon and isotope scattering, and wave-like tunnelling between branches, on forces from r²SCAN", "program": "The DFT code, phono3py 4.13 and FourPhonon 1.3, with our own scripts for the force constants", "known_error": "Our test against measurement left out runs that failed such a check."}, "notes": ["The crystal is taken as perfectly ordered, and any mixing of its elements on one kind of site, as in a solid solution, would usually lower the conductivity, and greatly if their masses differ widely.", "Wavevectors q are in the reciprocal axes of the conventional cell.", "The values leave out spin–orbit coupling.", "The remaining notes are on the crystal's structure and ground state.", "The gap in r²SCAN is typically 20 to 30% too narrow, by our tests.", "With spin–orbit coupling a gap in r²SCAN is usually too narrow, so it needn't be nearer the real one than the gap without."], "caution": "Some of these results are doubtful; see the notes after them.", "structure": {"cell": {"a": 8.591}, "sites": [["Cd", "8e", 0.1857, 0.1857, 0.1857], ["Be", "6c", 0.25, 0.5, 0], ["Si", "6d", 0.25, 0, 0.5], ["O", "24i", 0.0626, 0.3538, 0.6464], ["Te", "2a", 0, 0, 0]], "relaxed_in": "r²SCAN", "starting_structure": "a calculated one from the Materials Project"}, "values": {"conductivity_W_per_m_K": null}, "ground_state": {"method": "r²SCAN", "program": "dft", "energy_above_hull_meV_per_atom": 0, "magnetic_order": "none"}, "notes_on_the_results": {"notes": ["The conductivity isn't settled, since the mesh of phonons is too coarse for it.", "The solution itself came to 5.00 W/(m K), as a mean over directions. That and the figures below may be far off, and count as no values. The force constants were fitted to the forces in 32 randomly displaced supercells, with Born charges found by perturbation theory with r²SCAN.", "The heat capacity is 2.02 MJ/(m³ K). In displacements as large as classical thermal motion's, the cubic forces are 14% of the harmonic ones. The strongest bonds set that figure, which says little of a loosely held atom. Over all the modes, most of which carry little heat, the phonons' widths are on average 1.5% of their frequencies. Four-phonon collisions make 8% of the scattering of those that carry the heat.", "Half of the heat is carried by phonons below 32 cm⁻¹, and nine tenths below 148, in a spectrum that reaches 1022 and whose widest gap runs from 800 to 906. Half is carried by free paths of over 160 nm, in modes that hold 0.26% of the heat capacity. Half is carried by phonons that are faster than 2.4 km/s, and half by those that live longer than 52 ps. These medians follow whichever modes still carry the heat, so more scattering can raise them.", "By frequency, in steps of 50 cm⁻¹ from zero, the shares of the heat are 75, 10, 5, 2, 1, 1 and 1%, with 5% above 350. By branch, counted from the lowest at each wavevector, the first 6 carry 35, 28, 14, 0, 0 and 1%, and the other 132 together 22%.", "These are the 8 modes with the largest shares of the heat on this mesh of 125 wavevectors, each with its number of equivalent wavevectors, its frequency, speed and lifetime, and their joint share: branch 1 at q = (1/5, 1/5, 0), ×12, 29 cm⁻¹, 2.4 km/s, 120 ps, 14.8%; branch 1 at q = (1/5, 0, 0), ×6, 25 cm⁻¹, 2.9 km/s, 130 ps, 14.4%; branch 2 at q = (1/5, 0, 0), ×6, 25 cm⁻¹, 2.9 km/s, 130 ps, 14.4%; branch 3 at q = (1/5, 0, 0), ×6, 45 cm⁻¹, 5.2 km/s, 35 ps, 12.0%; branch 2 at q = (1/5, 1/5, 0), ×12, 33 cm⁻¹, 2.4 km/s, 61 ps, 7.9%; branch 1 at q = (1/5, 1/5, 1/5), ×8, 36 cm⁻¹, 2.2 km/s, 48 ps, 3.0%; branch 2 at q = (1/5, 1/5, 1/5), ×8, 36 cm⁻¹, 2.2 km/s, 48 ps, 3.0%; branch 2 at q = (2/5, 1/5, 0), ×24, 45 cm⁻¹, 1.3 km/s, 22 ps, 1.3%. The modes nearest Γ also stand for the longer waves that the mesh misses, so their shares, and those of the lowest frequencies, depend on the mesh.", "It would be 8% higher without four-phonon scattering, 2% higher with one isotope of each element, and the same by relaxation times, which treat every collision as resisting the flow. Tunnelling between modes gives 10% of it, or 0.48 W/(m K), which is left out of the shares of the heat above. Our own correction for the longest sound waves, which phono3py's mesh samples poorly, gives 23% of the conductivity. In grains of 100 nm, whose walls scatter every phonon, it is 2.42 W/(m K), or 48% as much. That includes 0.48 W/(m K) of tunnelling, which was calculated again with the walls' scattering added to the modes' widths. Of the heat in those grains, tunnelling aside, half is carried below 54 cm⁻¹ and nine tenths below 361, and the lowest three branches carry 49%. Tunnelling isn't calculated again for the mean values without four-phonon scattering and with one isotope of each element, but is held at 0.48 W/(m K).", "By the fitted force constants, the lowest optical mode at Γ is 51 cm⁻¹, with 57% of its kinetic energy on Cd and 40% on Te; and the lowest mode of the waves that double the cell, at M, is 43 cm⁻¹, with 53% of its kinetic energy on Cd and 38% on Te. A mode can be low because its atoms are heavy, so these shares needn't show which atom is held most loosely.", "A separate calculation of its harmonic spectrum, by frozen waves, found no imaginary mode at its own wavevectors.", "The remaining notes are on the crystal's structure and ground state.", "The ground state's band edges weren't searched for again with spin–orbit coupling, so its gap with that may be too wide."]}, "run_times": {"this_property": ["Drawing of randomly displaced supercells: 4 s on 4 vCPUs (AMD EPYC).", "r²SCAN single point, 36 runs: from 9 s (138 atoms, 1 k-point) to 69 s (230 atoms, 4 k-points) on 16 vCPUs, summing to 16 min.", "r²SCAN DFPT permittivity and Born charges with their ground state (46 atoms, 3×3×3 k-mesh, further k-points of its own for the field's response): 31 s on 16 vCPUs (AMD EPYC).", "phono3py and FourPhonon, phonon Boltzmann transport with three-phonon scattering and randomly sampled four-phonon processes, after a fit of force constants to given forces (46 atoms, 125 three-phonon q-points): 3.7 min on 16 vCPUs (AMD EPYC).", "Together these used 5.4 vCPU-hours."]}}